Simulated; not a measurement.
{"formula": "MgSiO3", "space_group": "C2/c", "property": "shifts of the vibrations at Γ with pressure", "method": {"name": "harmonic modes at Γ, from force constants by perturbation theory in r²SCAN, in cells with 2% less and more volume, with the shape and atoms relaxed", "program": "The DFT code, with our own scripts for the modes and their slopes", "known_error": "In our tests on 14 insulators without moments, half of 62 measured slopes, all under 10 cm⁻¹ per GPa, were met within 0.4, and nine in ten within 1.1."}, "notes": ["A Grüneisen parameter is −d ln ν/d ln V, and a slope is that times the frequency over the bulk modulus, both at zero pressure and 0 K.", "In our tests, two codes' Grüneisen parameters differed by up to 0.15 for lines above 170 cm⁻¹, and mostly by up to 0.4 for those from 90 to 150, and none under 90 was compared. For a line near 90 cm⁻¹ that pressure softens fast, they were −5.9 and −4.4.", "Polar modes are taken at their transverse frequencies.", "The cell's angles change too, so the axes' changes needn't add up to the volume's.", "The remaining notes are on the crystal's structure and ground state.", "A real form can lie above another if it is made at high pressure or temperature. DFT can also misrank two forms, as r²SCAN puts rutile above anatase, and hcp Co above bcc.", "The gap in r²SCAN is typically 20 to 30% too narrow, by our tests."], "caution": "Some of these results are doubtful; see the notes after them.", "values": {"highest_mode_slope_cm-1_per_GPa": 5.6, "highest_mode_gruneisen_parameter": 0.58, "least_gruneisen_parameter_of_modes_from_50_cm-1": null, "modes": [{"frequency_cm-1": 168, "symmetry": "Ag", "allowed_in": "Raman", "gruneisen_parameter": 2.7, "slope_cm-1_per_GPa": 4.1, "kinetic_energy_and_motion": "O 56%, Si 44%"}, {"frequency_cm-1": 171, "symmetry": "Bg", "allowed_in": "Raman", "gruneisen_parameter": 0.44, "slope_cm-1_per_GPa": 0.7, "kinetic_energy_and_motion": "Si 35%, O 33%, Mg 32%"}, {"frequency_cm-1": 205, "symmetry": "Bg", "allowed_in": "Raman", "gruneisen_parameter": 3.91, "slope_cm-1_per_GPa": 7.2, "kinetic_energy_and_motion": "Mg 69%, O 26%"}, {"frequency_cm-1": 215, "symmetry": "Bu", "allowed_in": "infrared", "gruneisen_parameter": 3.08, "slope_cm-1_per_GPa": 5.9, "kinetic_energy_and_motion": "Mg 69%, O 26%"}, {"frequency_cm-1": 219, "symmetry": "Ag", "allowed_in": "Raman", "gruneisen_parameter": 1.19, "slope_cm-1_per_GPa": 2.3, "kinetic_energy_and_motion": "Mg 44%, O 33%, Si 23%"}, {"frequency_cm-1": 223, "symmetry": "Bg", "allowed_in": "Raman", "gruneisen_parameter": 1.69, "slope_cm-1_per_GPa": 3.4, "kinetic_energy_and_motion": "O 68%, Mg 27%"}, {"frequency_cm-1": 234, "symmetry": "Bu", "allowed_in": "infrared", "gruneisen_parameter": 1.32, "slope_cm-1_per_GPa": 2.8, "kinetic_energy_and_motion": "O 44%, Mg 41%, Si 16%"}, {"frequency_cm-1": 236, "symmetry": "Bg", "allowed_in": "Raman", "gruneisen_parameter": 1.07, "slope_cm-1_per_GPa": 2.3, "kinetic_energy_and_motion": "Mg 53%, O 38%"}, {"frequency_cm-1": 244, "symmetry": "Au", "allowed_in": "infrared", "gruneisen_parameter": 2.08, "slope_cm-1_per_GPa": 4.5, "kinetic_energy_and_motion": "O 54%, Mg 38%"}, {"frequency_cm-1": 250, "symmetry": "Ag", "allowed_in": "Raman", "gruneisen_parameter": 1.09, "slope_cm-1_per_GPa": 2.5, "kinetic_energy_and_motion": "O 42%, Mg 39%, Si 19%"}, {"frequency_cm-1": 279, "symmetry": "Au", "allowed_in": "infrared", "gruneisen_parameter": 1.81, "slope_cm-1_per_GPa": 4.5, "kinetic_energy_and_motion": "Mg 57%, O 30%"}, {"frequency_cm-1": 286, "symmetry": "Bu", "allowed_in": "infrared", "gruneisen_parameter": 1.15, "slope_cm-1_per_GPa": 2.9, "kinetic_energy_and_motion": "O 75%, Mg 19%"}, {"frequency_cm-1": 306, "symmetry": "Ag", "allowed_in": "Raman", "gruneisen_parameter": 1.8, "slope_cm-1_per_GPa": 4.9, "kinetic_energy_and_motion": "O 51%, Mg 31%, Si 18%"}, {"frequency_cm-1": 314, "symmetry": "Bu", "allowed_in": "infrared", "gruneisen_parameter": 0.12, "slope_cm-1_per_GPa": 0.3, "kinetic_energy_and_motion": "O 61%, Mg 24%"}, {"frequency_cm-1": 320, "symmetry": "Bg", "allowed_in": "Raman", "gruneisen_parameter": 1.66, "slope_cm-1_per_GPa": 4.8, "kinetic_energy_and_motion": "O 50%, Mg 35%"}, {"frequency_cm-1": 328, "symmetry": "Ag", "allowed_in": "Raman", "gruneisen_parameter": 1.01, "slope_cm-1_per_GPa": 3.0, "kinetic_energy_and_motion": "O 65%, Mg 31%"}, {"frequency_cm-1": 329, "symmetry": "Au", "allowed_in": "infrared", "gruneisen_parameter": 1.03, "slope_cm-1_per_GPa": 3.0, "kinetic_energy_and_motion": "O 80%"}, {"frequency_cm-1": 344, "symmetry": "Bu", "allowed_in": "infrared", "gruneisen_parameter": 2.26, "slope_cm-1_per_GPa": 7.0, "kinetic_energy_and_motion": "O 49%, Mg 40%"}, {"frequency_cm-1": 353, "symmetry": "Bg", "allowed_in": "Raman", "gruneisen_parameter": 1.23, "slope_cm-1_per_GPa": 3.9, "kinetic_energy_and_motion": "O 60%, Mg 32%"}, {"frequency_cm-1": 356, "symmetry": "Au", "allowed_in": "infrared", "gruneisen_parameter": 1.48, "slope_cm-1_per_GPa": 4.7, "kinetic_energy_and_motion": "O 58%, Mg 35%"}, {"frequency_cm-1": 363, "symmetry": "Bu", "allowed_in": "infrared", "gruneisen_parameter": 0.79, "slope_cm-1_per_GPa": 2.6, "kinetic_energy_and_motion": "O 57%, Mg 38%"}, {"frequency_cm-1": 367, "symmetry": "Ag", "allowed_in": "Raman", "gruneisen_parameter": 2.33, "slope_cm-1_per_GPa": 7.6, "kinetic_energy_and_motion": "O 65%, Mg 26%"}, {"frequency_cm-1": 379, "symmetry": "Au", "allowed_in": "infrared", "gruneisen_parameter": 1.22, "slope_cm-1_per_GPa": 4.1, "kinetic_energy_and_motion": "O 69%, Mg 22%"}, {"frequency_cm-1": 379, "symmetry": "Bg", "allowed_in": "Raman", "gruneisen_parameter": 0.14, "slope_cm-1_per_GPa": 0.5, "kinetic_energy_and_motion": "O 59%, Si 24%, Mg 16%"}, {"frequency_cm-1": 388, "symmetry": "Ag", "allowed_in": "Raman", "gruneisen_parameter": 0.95, "slope_cm-1_per_GPa": 3.3, "kinetic_energy_and_motion": "O 83%, Mg 16%"}, {"frequency_cm-1": 398, "symmetry": "Bg", "allowed_in": "Raman", "gruneisen_parameter": 0.78, "slope_cm-1_per_GPa": 2.8, "kinetic_energy_and_motion": "O 61%, Mg 28%"}, {"frequency_cm-1": 426, "symmetry": "Bu", "allowed_in": "infrared", "gruneisen_parameter": 0.64, "slope_cm-1_per_GPa": 2.4, "kinetic_energy_and_motion": "Mg 43%, O 41%, Si 15%"}, {"frequency_cm-1": 443, "symmetry": "Au", "allowed_in": "infrared", "gruneisen_parameter": 0.22, "slope_cm-1_per_GPa": 0.9, "kinetic_energy_and_motion": "O 59%, Si 36%"}, {"frequency_cm-1": 450, "symmetry": "Ag", "allowed_in": "Raman", "gruneisen_parameter": 1.07, "slope_cm-1_per_GPa": 4.3, "kinetic_energy_and_motion": "O 93%"}, {"frequency_cm-1": 459, "symmetry": "Bg", "allowed_in": "Raman", "gruneisen_parameter": 0.58, "slope_cm-1_per_GPa": 2.4, "kinetic_energy_and_motion": "O 56%, Mg 37%"}, {"frequency_cm-1": 460, "symmetry": "Bu", "allowed_in": "infrared", "gruneisen_parameter": 0.7, "slope_cm-1_per_GPa": 2.9, "kinetic_energy_and_motion": "O 61%, Mg 36%"}, {"frequency_cm-1": 468, "symmetry": "Au", "allowed_in": "infrared", "gruneisen_parameter": 0.67, "slope_cm-1_per_GPa": 2.8, "kinetic_energy_and_motion": "O 72%, Si 22%"}, {"frequency_cm-1": 491, "symmetry": "Bg", "allowed_in": "Raman", "gruneisen_parameter": 0.81, "slope_cm-1_per_GPa": 3.6, "kinetic_energy_and_motion": "O 55%, Mg 36%"}, {"frequency_cm-1": 495, "symmetry": "Bu", "allowed_in": "infrared", "gruneisen_parameter": 0.53, "slope_cm-1_per_GPa": 2.3, "kinetic_energy_and_motion": "O 70%, Si 18%"}, {"frequency_cm-1": 505, "symmetry": "Au", "allowed_in": "infrared", "gruneisen_parameter": 0.63, "slope_cm-1_per_GPa": 2.8, "kinetic_energy_and_motion": "O 95%"}, {"frequency_cm-1": 529, "symmetry": "Ag", "allowed_in": "Raman", "gruneisen_parameter": 0.17, "slope_cm-1_per_GPa": 0.8, "kinetic_energy_and_motion": "O 61%, Si 37%"}, {"frequency_cm-1": 535, "symmetry": "Bg", "allowed_in": "Raman", "gruneisen_parameter": 0.62, "slope_cm-1_per_GPa": 2.9, "kinetic_energy_and_motion": "O 75%, Mg 23%"}, {"frequency_cm-1": 540, "symmetry": "Ag", "allowed_in": "Raman", "gruneisen_parameter": 0.61, "slope_cm-1_per_GPa": 3.0, "kinetic_energy_and_motion": "O 77%, Si 18%"}, {"frequency_cm-1": 554, "symmetry": "Bu", "allowed_in": "infrared", "gruneisen_parameter": 0.22, "slope_cm-1_per_GPa": 1.1, "kinetic_energy_and_motion": "O 55%, Si 24%, Mg 22%"}, {"frequency_cm-1": 572, "symmetry": "Au", "allowed_in": "infrared", "gruneisen_parameter": 0.6, "slope_cm-1_per_GPa": 3.1, "kinetic_energy_and_motion": "O 75%, Si 24%"}, {"frequency_cm-1": 594, "symmetry": "Bg", "allowed_in": "Raman", "gruneisen_parameter": 0.47, "slope_cm-1_per_GPa": 2.5, "kinetic_energy_and_motion": "O 67%, Si 23%"}, {"frequency_cm-1": 661, "symmetry": "Bu", "allowed_in": "infrared", "gruneisen_parameter": 0.63, "slope_cm-1_per_GPa": 3.7, "kinetic_energy_and_motion": "O 64%, Si 31%"}, {"frequency_cm-1": 677, "symmetry": "Ag", "allowed_in": "Raman", "gruneisen_parameter": 0.62, "slope_cm-1_per_GPa": 3.7, "kinetic_energy_and_motion": "O 71%, Si 26%"}, {"frequency_cm-1": 725, "symmetry": "Au", "allowed_in": "infrared", "gruneisen_parameter": 0.5, "slope_cm-1_per_GPa": 3.2, "kinetic_energy_and_motion": "Si 66%, O 34%; stretches Si–O"}, {"frequency_cm-1": 756, "symmetry": "Bg", "allowed_in": "Raman", "gruneisen_parameter": 0.3, "slope_cm-1_per_GPa": 2.0, "kinetic_energy_and_motion": "Si 66%, O 33%; stretches Si–O"}, {"frequency_cm-1": 842, "symmetry": "Ag", "allowed_in": "Raman", "gruneisen_parameter": null, "slope_cm-1_per_GPa": null, "kinetic_energy_and_motion": "O 78%, Si 22%; stretches Si–O"}, {"frequency_cm-1": 843, "symmetry": "Bu", "allowed_in": "infrared", "gruneisen_parameter": null, "slope_cm-1_per_GPa": null, "kinetic_energy_and_motion": "O 78%, Si 22%; stretches Si–O"}, {"frequency_cm-1": 884, "symmetry": "Bg", "allowed_in": "Raman", "gruneisen_parameter": 0.7, "slope_cm-1_per_GPa": 5.6, "kinetic_energy_and_motion": "O 80%, Si 20%; stretches Si–O"}, {"frequency_cm-1": 890, "symmetry": "Au", "allowed_in": "infrared", "gruneisen_parameter": 0.73, "slope_cm-1_per_GPa": 5.8, "kinetic_energy_and_motion": "O 74%, Si 26%; stretches Si–O"}, {"frequency_cm-1": 904, "symmetry": "Au", "allowed_in": "infrared", "gruneisen_parameter": null, "slope_cm-1_per_GPa": null, "kinetic_energy_and_motion": "O 94%; stretches Si–O"}, {"frequency_cm-1": 920, "symmetry": "Bg", "allowed_in": "Raman", "gruneisen_parameter": null, "slope_cm-1_per_GPa": null, "kinetic_energy_and_motion": "O 81%, Si 18%; stretches Si–O"}, {"frequency_cm-1": 930, "symmetry": "Bu", "allowed_in": "infrared", "gruneisen_parameter": 0.65, "slope_cm-1_per_GPa": 5.4, "kinetic_energy_and_motion": "O 65%, Si 35%; stretches Si–O"}, {"frequency_cm-1": 1001, "symmetry": "Ag", "allowed_in": "Raman", "gruneisen_parameter": 0.62, "slope_cm-1_per_GPa": 5.5, "kinetic_energy_and_motion": "O 68%, Si 32%; stretches Si–O"}, {"frequency_cm-1": 1032, "symmetry": "Ag", "allowed_in": "Raman", "gruneisen_parameter": 0.62, "slope_cm-1_per_GPa": 5.7, "kinetic_energy_and_motion": "O 59%, Si 41%; stretches Si–O"}, {"frequency_cm-1": 1041, "symmetry": "Bg", "allowed_in": "Raman", "gruneisen_parameter": 0.62, "slope_cm-1_per_GPa": 5.8, "kinetic_energy_and_motion": "O 58%, Si 42%; stretches Si–O"}, {"frequency_cm-1": 1050, "symmetry": "Bu", "allowed_in": "infrared", "gruneisen_parameter": 0.59, "slope_cm-1_per_GPa": 5.5, "kinetic_energy_and_motion": "O 60%, Si 40%; stretches Si–O"}, {"frequency_cm-1": 1072, "symmetry": "Au", "allowed_in": "infrared", "gruneisen_parameter": 0.58, "slope_cm-1_per_GPa": 5.6, "kinetic_energy_and_motion": "O 58%, Si 41%; stretches Si–O"}], "bulk_modulus_GPa": 112, "percent_change_of_axes_for_1_percent_of_volume": {"a": 0.38, "b": 0.39, "c": 0.33}}, "measured": ["Measured: bulk modulus 104 GPa (clinoenstatite HP-C2/c, high-pressure phase).", "Measured: bulk modulus 106.9 GPa (high-pressure clinoenstatite, 300 K, isothermal, uncertainty 26 GPa)."], "structure": {"cell": {"a": 9.39, "b": 8.818, "c": 4.993, "beta": 102.45}, "sites": [["Mg", "4e", 0, 0.0958, 0.25], ["Mg", "4e", 0, 0.7286, 0.25], ["Si", "8f", 0.2017, 0.4095, 0.2853], ["O", "8f", 0.1211, 0.2656, 0.1322], ["O", "8f", 0.1218, 0.0916, 0.6408], ["O", "8f", 0.1469, 0.4419, 0.5785]], "relaxed_in": "r²SCAN", "starting_structure": "a calculated one from the Materials Project"}, "ground_state": {"method": "r²SCAN", "program": "dft", "energy_above_hull_meV_per_atom": 9, "magnetic_order": "none"}, "notes_on_the_results": {"notes": ["The lines at 842, 843, 904 and 920 cm⁻¹ move too unevenly on the two sides to have a single slope. Squeezing and stretching give Grüneisen parameters of 0.06 and −0.18 at 842 cm⁻¹; 0.06 and −0.18 at 843 cm⁻¹; 0.02 and −0.19 at 904 cm⁻¹; 0.04 and −0.16 at 920 cm⁻¹. Any other figure for such a line is the mean of the two sides', and counts as no value.", "A separate calculation of its harmonic spectrum, by frozen waves, found no imaginary mode at its own wavevectors.", "The remaining notes are on the crystal's structure and ground state.", "The crystal lies 9 meV per atom above another structure of this formula, a measured one (COD 1548551) in space group P2_1/c."]}, "run_times": {"this_property": ["r²SCAN relaxation in a fixed cell, 9 runs (20 atoms, 196 k-points): from 9 s to 50 s (both of those: 5 steps) on 16 vCPUs, summing to 4.1 min.", "r²SCAN DFPT Γ-point phonons with their ground state, 3 runs (20 atoms, 48 k-points): 35 to 56 s each on 16 vCPUs (Intel Xeon), summing to 2.2 min.", "Together these used 1.7 vCPU-hours."]}}